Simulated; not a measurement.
{"formula": "ThCl4", "space_group": "I4_1/a", "property": "electric field gradients and quadrupole couplings", "method": {"name": "r²SCAN+rVV10", "program": "dft", "known_error": "In our tests on 74 crystals, 83 quadrupole couplings of various elements lay typically 10% from the measured ones, and within 25% four times in five, though small ones can be far off."}, "notes": ["The gradients are for atoms at rest. Vzz is the tensor's principal value of largest size. A coupling is the size of eQVzz/h, for the isotope's tabulated quadrupole moment Q (Stone, IAEA, INDC(NDS)-0833, 2021).", "Spin–orbit coupling is left out, which can move the gradients at and beside Th. In our tests it moved some heavy elements' by next to nothing, and Bi's in Bi₂Se₃ by over half.", "We haven't compared a gradient at Th with measurement, so the known error doesn't cover it.", "The remaining notes are on the crystal's structure and ground state.", "The gap of a halide in r²SCAN+rVV10 is typically 25 to 35% too narrow, by our tests."], "caution": "Some of these results are doubtful; see the notes after them.", "structure": {"origin_choice": 2, "cell": {"a": 6.379, "c": 12.963}, "sites": [["Th", "4a", 0, 0.25, 0.125], ["Cl", "16f", 0.1624, 0.0266, 0.2981]], "relaxed_in": "r²SCAN+rVV10", "starting_structure": "a calculated one from the Materials Project"}, "values": {"sites": {"Th": {"Vzz_1e21_V_per_m2": -4.67, "asymmetry": 0.0, "isotope": "229Th", "quadrupole_coupling_size_MHz": 351, "highest_NQR_line_MHz": 105}, "Cl": {"Vzz_1e21_V_per_m2": 5.6, "asymmetry": 0.97, "isotope": "35Cl", "quadrupole_coupling_size_MHz": 11.1, "highest_NQR_line_MHz": 6.34}}}, "ground_state": {"method": "r²SCAN+rVV10", "program": "dft", "energy_above_hull_meV_per_atom": 0, "magnetic_order": "none"}, "notes_on_the_results": {"notes": ["By Löwdin's projections, Cl's p orbital along the axis of Vzz holds 1.71 electrons, and the two across it 1.82 each on average. These counts move charge from anions to cations, so they compare only between sites with like neighbours, and to about 0.03 electron. In our tests an imbalance of under 0.2 electron followed the gradient poorly.", "Where the asymmetry is near 1, Vzz's sign and axis say little."]}, "run_times": {"this_property": ["r²SCAN+rVV10 single point with electric field gradients (10 atoms, 128 k-points): 20 s on 4 vCPUs (AMD EPYC).", "r²SCAN+rVV10 single point (10 atoms, 128 k-points): 19 s on 4 vCPUs (AMD EPYC).", "Together these used 2.6 vCPU-minutes."]}}